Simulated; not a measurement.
{"formula": "C4H6PtS6", "space_group": "P2_1/c", "property": "orbital make-up of the electronic states", "method": {"name": "r²SCAN+rVV10, with Löwdin's projections of the states", "program": "our DFT code", "known_error": "In our tests on 61 crystals, our DFT code and VASP agreed within 0.05 eV on a centre and 1 point on a share nine times in ten, but another choice of orbitals often changes a share by 10 to 60% of itself, and typically moves a centre by 0.1 eV, or by 0.3 for an early metal's d and 0.7 for a metal's p."}, "notes": ["Our DFT code projects the states on free atoms' orbitals, made orthogonal by Löwdin's method, and our own script averages over energy, so counts and shares are approximate.", "A shell's centre is the mean energy of the middle 80% of its filled states, over all its element's atoms, and its marks are the means around their 10% and 90% points. Its count includes its share of the bonds, so a formally empty shell has one too.", "Energies are from the valence-band top, and states are counted down to −12 eV, or −17 for C 2p and S 3p. A shell may have gaps between its marks, so its centre is a mean and needn't be a level. Weight in a distant band can pull a mark far out, and the centre too.", "The shares of the highest filled and the lowest empty state are means over any states that are degenerate with them. Those within 0.3 eV can differ, since a flatter band nearby can outweigh that state.", "The rest of the states lies in shells that aren't named, such as most elements' outer s, or in no orbital, as between the atoms. Most metals' empty p shells aren't projected on, so their neighbours' counts and shares take in part of that weight.", "These states are calculated without spin–orbit coupling, which would split Pt 5d."], "caution": "The crystal's structure or ground state is in some doubt; see the notes after the results.", "structure": {"cell": {"a": 5.83, "b": 6.16, "c": 14.9, "beta": 113.02}, "sites": [["Pt", "2a", 0, 0, 0], ["C", "4e", 0.1895, 0.0849, 0.7663], ["C", "4e", 0.4282, 0.0004, 0.8416], ["H", "4e", 0.0508, 0.1019, 0.7985], ["H", "4e", 0.1146, -0.0244, 0.7039], ["H", "4e", 0.2208, 0.2432, 0.7403], ["S", "4e", 0.2258, 0.1866, 0.5146], ["S", "4e", 0.3251, 0.6682, 0.6189], ["S", "4e", 0.4238, 0.7498, 0.384]], "relaxed_in": "r²SCAN+rVV10", "starting_structure": "a measured one from the Crystallography Open Database"}, "values": {"filled_shells": {"Pt 5d": {"electrons_per_atom": 8.6, "centre_eV": -3.26, "lower_mark_eV": -6.3, "upper_mark_eV": -1.3}, "C 2p": {"electrons_per_atom": 3.2, "centre_eV": null, "lower_mark_eV": null, "upper_mark_eV": -3.6}, "H 1s": {"electrons_per_atom": 0.6, "centre_eV": -6.18, "lower_mark_eV": -8.4, "upper_mark_eV": -4.3}, "S 3p": {"electrons_per_atom": 4.1, "centre_eV": -4.18, "lower_mark_eV": -8.7, "upper_mark_eV": -1.3}}, "shares_within_0.3_eV_of_the_valence_band_top_percent": {"S 3p": 70, "Pt 5d": 24, "C 2p": 2, "the rest": 3}, "shares_within_0.3_eV_of_the_conduction_band_bottom_percent": {"S 3p": 45, "C 2p": 38, "H 1s": 6, "Pt 5d": 4, "the rest": 8}, "shares_of_the_highest_filled_state_percent": {"S 3p": 73, "Pt 5d": 25, "C 2p": 1, "the rest": 1}, "shares_of_the_lowest_empty_state_percent": {"S 3p": 45, "C 2p": 36, "H 1s": 6, "Pt 5d": 4, "the rest": 8}}, "ground_state": {"method": "r²SCAN+rVV10", "program": "our DFT code", "energy_above_hull_meV_per_atom": 102, "magnetic_order": "none"}, "notes_on_the_results": {"notes": ["Part of C 2p lies far down, among the s bands, which pull its lower mark down to −13.2 eV, and can pull its centre too, which comes out at −6.87 eV, so neither is given as a value.", "The remaining notes are on the crystal's structure and ground state.", "In our tests on crystals of molecules, so narrow a gap in r²SCAN+rVV10 was typically 25 to 40% narrower than HSE06's."]}, "run_times": {"this_property": ["Our DFT code, r²SCAN+rVV10 single point with density of states (34 atoms, 60 k-points, 360-point k-mesh for the density of states): 29 s on 16 vCPUs (AMD EPYC)."]}}